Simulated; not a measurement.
{"formula": "Bi1.5Sb0.5S3", "space_group": "Pnma", "property": "random alloy", "of": {"alloy": "(Bi1-xSbx)2S3", "x": 0.25}, "method": {"name": "r²SCAN+rVV10 on a special quasirandom cell of 120 atoms, at 0 K and without the entropy of mixing; the gap is HSE06's without spin–orbit coupling, self-consistent on one k-point, plus what a dense mesh adds in the end members, and with degenerate band edges averaged", "program": "The DFT code, and icet 4.0 for the arrangement", "known_error": "In our tests on 56 compounds of Tl, Pb or Bi, HSE06 without spin–orbit coupling missed the measured gap by 0.5 eV on average, and was usually too wide; in 15 alloys, mostly of tetrahedral semiconductors, its bowing was 0.2 eV off on average."}, "notes": ["A point with no name holds a band edge of an end member, and in the alloy may lie on a valley's slope.", "Sb is spread evenly over 2 kinds of site, though real atoms may prefer one.", "Coordinates of k are in the reciprocal axes of the conventional cell."], "values": {"band_gap_eV": 1.94, "band_gap_with_spin_orbit_eV": 1.53, "gap_type": "indirect", "valence_top_at": "near k = (0.33, 0, 0)", "conduction_bottom_at": "Γ", "least_direct_gap_eV": 2.07, "gaps_to_the_conduction_edge_at_other_points_eV": {"zone-boundary point k = (0, 0, 0.5)": 2.05, "near k = (0, 0.26, 0)": 2.08}, "bowing_at_this_x_eV": 0.4, "bowing_with_spin_orbit_eV": 0.59, "end_members_gaps_in_this_structure_eV": {"Bi2S3": 1.98, "Sb2S3": 1.82}, "mixing_energy_meV_per_atom": 0.2, "interaction_parameter_eV_per_shared_site": 0.003, "formation_energy_eV_per_atom": -0.42, "density_g_per_cm3": 6.24, "volume_Å3_per_atom": 25.04, "volume_above_vegards_law_percent": 0.2}, "structure": {"cell": {"a": 11.399, "b": 3.955, "c": 11.11}, "sites": [[{"Bi": 0.75, "Sb": 0.25}, "4c", 0.0179, 0.25, 0.174], [{"Bi": 0.75, "Sb": 0.25}, "4c", 0.3427, 0.25, 0.9663], ["S", "4c", 0.049, 0.25, 0.6276], ["S", "4c", 0.2118, 0.25, 0.3072], ["S", "4c", 0.3777, 0.25, 0.5579]], "relaxed_in": "r²SCAN+rVV10", "starting_structure": "one between the relaxed Bi2S3 and Sb2S3, both begun in the structure of Bi2S3, which is a measured one from the Crystallography Open Database"}, "ground_state": {"method": "r²SCAN+rVV10", "program": "dft", "energy_above_hull_meV_per_atom": 0}, "notes_on_the_results": {"notes": ["The gap with spin–orbit coupling is HSE06's, less the 0.41 eV that the coupling takes from r²SCAN+rVV10's gap in this cell.", "The bowing is of the gap from near k = (0.33, 0, 0) to Γ, which is 1.98 eV in Bi2S3 and 2.09 in Sb2S3.", "The structure is the supercell's average, in Bi2S3's symmetry, and the atoms lie up to 0.19 Å from its sites. A learned potential took the relaxation's first steps, and DFT finished it.", "The formation energy is relative to rhombohedral Bi, rhombohedral Sb and orthorhombic S₈.", "Another structure of this formula, one from Alexandria in space group P2_1/m, lies 32 meV per atom above the crystal."]}, "run_times": {"this_property": ["r²SCAN+rVV10 single point, 2 runs (20 atoms): 8 s (12 k-points) and 31 s (20 k-points, spin-polarised) on 4 vCPUs.", "r²SCAN+rVV10 relaxation (20 atoms, 20 k-points, 7 steps): 17 s on 4 vCPUs (AMD EPYC 9R45).", "r²SCAN+rVV10 relaxation (20 atoms, 90 k-points, 2 steps): 17 s on 16 vCPUs (AMD EPYC).", "r²SCAN+rVV10 single point with band energies, 3 runs (20 atoms, 20 k-points): from 5 s (bands at 22 k-points) to 8 s (bands at 59 k-points) on 16 vCPUs (AMD EPYC), summing to 20 s.", "r²SCAN+rVV10 single point with band energies, 2 runs (20 atoms, 20 k-points, bands at 10 k-points): 9 to 11 s each on 4 vCPUs (AMD EPYC).", "r²SCAN+rVV10+SOC single point with band energies, 2 runs (20 atoms, 12 k-points): 13 s (bands at 16 k-points) and 18 s (with a search for the band edges over many further k-points) on 16 vCPUs (AMD EPYC).", "The learned potential PET-MAD, first guess at the structure, which DFT may not use (20 atoms): 12 s on 4 vCPUs (Intel Xeon).", "r²SCAN+rVV10 single point, 4 runs (20 atoms): from 31 s to 54 s (both of those: 48 k-points) on 4 vCPUs (Intel Xeon), summing to 2.5 min.", "r²SCAN+rVV10 relaxation, 4 runs: from 7 s (20 atoms, 12 k-points, 6 steps) to 5.8 min (120 atoms, 2×2×2 k-mesh, 7 steps) on 16 vCPUs (Intel Xeon), summing to 6.5 min.", "r²SCAN+rVV10 relaxation (20 atoms, 12 k-points, 7 steps): 43 s on 4 vCPUs (Intel Xeon).", "r²SCAN+rVV10 single point with band energies, 4 runs: from 6 s (20 atoms, 20 k-points, bands at 18 k-points) to 59 s (120 atoms, 1 k-point, bands at 5 k-points) on 16 vCPUs (Intel Xeon), summing to 87 s.", "r²SCAN+rVV10 single point with band energies, 4 runs (20 atoms): from 12 s to 23 s (both of those: 20 k-points, bands at 8 k-points) on 4 vCPUs (Intel Xeon), summing to 63 s.", "The learned potential PET-MAD, relaxations of the shaken end members, with the choice of their supercell (120 atoms): 51 s on 4 vCPUs (Intel Xeon).", "HSE06 single point with band energies, 2 runs (20 atoms, bands at 5 k-points): 20 s (32 k-points) and 21 s (24 k-points) on 32 vCPUs (Intel Xeon).", "HSE06 single point with band energies, 2 runs (20 atoms, 6 k-points, bands at 5 k-points): 47 to 60 s each on 16 vCPUs (Intel Xeon).", "icet and the learned potential PET-MAD, search for a special quasirandom structure, and its relaxation to start DFT from (120 atoms): 67 s on 4 vCPUs (Intel Xeon).", "r²SCAN+rVV10+SOC single point with band energies, 3 runs: from 10 s (20 atoms, 6 k-points, bands at 5 k-points) to 2.9 min (120 atoms, 1 k-point, bands at 2 k-points) on 16 vCPUs (Intel Xeon), summing to 3.2 min.", "HSE06 single point with unfolded bands (120 atoms, 1 k-point, bands at 5 k-points): 59 min on 32 vCPUs (Intel Xeon).", "Together these used 36 vCPU-hours.", "Of these, the runs added for a random alloy's supercell (methods run: r²SCAN+rVV10, a learned potential, HSE06, r²SCAN+rVV10+SOC) used 36 vCPU-hours.", "A calculation may also rest on runs that weren't added for it.", "Its runs, timed or not, include those on its pure end members."]}}